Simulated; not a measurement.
{"formula": "TlBiSe2", "space_group": "R-3m", "property": "orbital make-up of the electronic states", "method": {"name": "r²SCAN+rVV10, with Löwdin's projections of the states", "program": "our DFT code", "known_error": "In our tests on 61 crystals, our DFT code and VASP agreed within 0.05 eV on a centre and 1 point on a share nine times in ten, but another choice of orbitals often changes a share by 10 to 60% of itself, and typically moves a centre by 0.1 eV, or by 0.3 for an early metal's d and 0.7 for a metal's p."}, "notes": ["Our DFT code projects the states on free atoms' orbitals, made orthogonal by Löwdin's method, and our own script averages over energy, so counts and shares are approximate.", "A shell's centre is the mean energy of the middle 80% of its filled states, over all its element's atoms, and its marks are the means around their 10% and 90% points. Its count includes its share of the bonds, so a formally empty shell has one too.", "Energies are from the valence-band top, and states are counted down to −17 eV. A shell may have gaps between its marks, so its centre is a mean and needn't be a level. Weight in a distant band can pull a mark far out, and the centre too.", "The shares of the highest filled and the lowest empty state are means over any states that are degenerate with them. Those within 0.3 eV can differ, since a flatter band nearby can outweigh that state.", "The rest of the states lies in shells that aren't named, such as most elements' outer s, or in no orbital, as between the atoms.", "These states are calculated without spin–orbit coupling, which would split Bi 6p, Se 4p and Tl 6p, and could mix or swap the make-up of the band edges.", "The remaining notes are on the crystal's structure and ground state.", "The ground state's two gaps alone don't show whether spin–orbit coupling has inverted the bands.", "Without spin–orbit coupling, the gap in r²SCAN+rVV10 of a compound of Pb, Bi or Po can be far wider than the real one, as it is in PbTe and Bi₂Te₃.", "With spin–orbit coupling a gap in r²SCAN+rVV10 is usually too narrow, unless the bands are inverted, so it needn't be nearer the real one than the gap without."], "structure": {"cell": {"a": 4.248, "c": 22.634}, "sites": [["Tl", "3a", 0, 0, 0], ["Bi", "3b", 0, 0, 0.5], ["Se", "6c", 0, 0, 0.2396]], "relaxed_in": "r²SCAN+rVV10", "starting_structure": "a calculated one from the Materials Project"}, "values": {"filled_shells": {"Tl 6s": {"electrons_per_atom": 1.9, "centre_eV": -4.93, "lower_mark_eV": -6.1, "upper_mark_eV": -1.1}, "Tl 6p": {"electrons_per_atom": 1.0, "centre_eV": null, "lower_mark_eV": null, "upper_mark_eV": -1.4}, "Bi 6s": {"electrons_per_atom": 2.0, "centre_eV": -10.61, "lower_mark_eV": -13.9, "upper_mark_eV": -4.1}, "Bi 6p": {"electrons_per_atom": 2.3, "centre_eV": null, "lower_mark_eV": null, "upper_mark_eV": -2.2}, "Se 4p": {"electrons_per_atom": 4.5, "centre_eV": -2.6, "lower_mark_eV": -5.5, "upper_mark_eV": -1.0}}, "shares_within_0.3_eV_of_the_valence_band_top_percent": {"Se 4p": 61, "Tl 6s": 17, "Bi 6s": 8, "Bi 6p": 8, "Tl 6p": 2, "the rest": 4}, "shares_within_0.3_eV_of_the_conduction_band_bottom_percent": {"Bi 6p": 44, "Tl 6p": 25, "Se 4p": 10, "Tl 6s": 1, "the rest": 19}, "shares_of_the_highest_filled_state_percent": {"Se 4p": 67, "Tl 6s": 21, "Bi 6s": 9, "the rest": 3}, "shares_of_the_lowest_empty_state_percent": {"Bi 6p": 59, "Tl 6p": 16, "Se 4p": 2, "the rest": 23}}, "ground_state": {"method": "r²SCAN+rVV10", "program": "our DFT code", "energy_above_hull_meV_per_atom": 0, "magnetic_order": "none"}, "notes_on_the_results": {"notes": ["Part of Tl 6p lies far down, among the s bands, which pull its lower mark down to −13.4 eV, and can pull its centre too, which comes out at −4.81 eV, so neither is given as a value.", "Part of Bi 6p lies far down, among the s bands, which pull its lower mark down to −10.8 eV, and can pull its centre too, which comes out at −4.13 eV, so neither is given as a value."]}, "run_times": {"this_property": ["Our DFT code, r²SCAN+rVV10 single point with density of states (4 atoms, 8×8×8 k-mesh, 15×15×15 k-mesh for the density of states): 7 s on 16 vCPUs (AMD EPYC)."]}}